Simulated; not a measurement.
{"formula": "Cu4ZrSe4", "space_group": "I-42m", "property": "Bader charges", "method": {"name": "r²SCAN, with Bader's analysis of the density", "program": "our DFT code", "known_error": "In our tests on over 100 crystals, our DFT code's and VASP's mean charges of an element differed by 0.01 e in the median, and by about 0.3 e at most, in perchlorates, where our DFT code's match a calculation with all the electrons."}, "notes": ["Sites are numbered by element in the order of the structure's list, and are given only where an element's atoms differ by 0.05 e or more.", "A Bader charge is not an oxidation state: in a salt it's usually smaller, and in an alloy it also counts how the atoms share the space.", "Our own script averages the atoms' charges, and gives any maximum of the density on a bond between two like atoms of a non-metal or metalloid to those atoms.", "The remaining notes are on the crystal's structure and ground state.", "r²SCAN puts Cu's and Ag's filled d levels too high, so such a compound's gap is typically 0.6 to 1.1 eV too narrow, and can close."], "structure": {"cell": {"a": 5.722, "c": 11.45}, "sites": [["Cu", "4c", 0, 0.5, 0], ["Cu", "4e", 0, 0, 0.2463], ["Zr", "2a", 0, 0, 0], ["Se", "8i", 0.2439, 0.2439, 0.3722]], "relaxed_in": "r²SCAN", "starting_structure": "a calculated one from the Alexandria database"}, "values": {"mean_charges_e": {"Cu": 0.35, "Zr": 1.76, "Se": -0.79}, "charges_of_unlike_sites_e": {"Cu1": 0.3, "Cu2": 0.4}, "mean_basin_volumes_Å3": {"Cu": 15.4, "Zr": 13.9, "Se": 28.0}}, "ground_state": {"method": "r²SCAN", "program": "our DFT code", "energy_above_hull_meV_per_atom": 53, "magnetic_order": "none"}, "run_times": {"this_property": ["Our DFT code, r²SCAN single point with Bader charges (9 atoms, 200 k-points): 32 s on 4 vCPUs (AMD EPYC)."]}}